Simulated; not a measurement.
{"what": "Modifying a surface, as before an etch: added HCl, on hydroxylated anatase TiO₂(001), with 4.7 terminal OH per nm²", "coverage": "6 HCl molecules in the cell, which is 4.7 per nm², or 2/3 for each (1×1) cell of the unreconstructed face", "series": "The coverage changes, through 1, 2, 4, 6 and 8 in the cell.", "method": "Plane-wave PAW DFT in our DFT code, with a smooth cutoff centred on 570 eV, a Γ-centred 2×2 mesh, a dipole correction, and Gaussian smearing of 0.02 eV, extrapolated to zero. Slabs and gases were relaxed in r²SCAN+rVV10. RPBE, rev-vdW-DF2 and HSE06 are single points on the r²SCAN+rVV10 structures and lattice, and of those only rev-vdW-DF2 has dispersion. The cell keeps the untreated lattice, so a modified layer can be strained. Energies have no zero-point, thermal or spin–orbit terms, and none is a barrier. Each slab's energy had a search for lower electronic states, spin-polarised ones included (a lighter one in HSE06). Each gas is the lowest of a few shapes, in each functional's own lowest spin, which needn't be the measured ground state.", "starting_surface": "Ti₃₆H₁₂O₇₈, over 128.3 Å². The slab was cut from the bulk crystal, with 4 trilayers, of which the lowest 2 are held. Split water has opened every third row of its Ti–O–Ti bridges, at places that were sought with the learned potential PET-MAD and ranked in r²SCAN+rVV10. Its back has the same ending, which is held too. The spacing of the opened rows is this cell's, and the slab leaves out the real clean face's reconstruction. One OH in six gives no hydrogen bond.", "search": "Basin hopping with short anneals, on the learned potentials PET-MAD-XS and PET-MAD-S (1.6), which have no spin, tried 10,706 structures, with the added atoms on the surface, in its bonds and beneath it. The lowest structures with other added elements were also tried here, first on a learned potential. The surface's own atoms could move, but none was added or lost. A structure didn't count if a molecule had come off (but for a hydride that hydrogen bonds hold), if two like added atoms had bonded, if one lay among the held atoms, or if it stood over 6 Å above the starting top. DFT calculated 16 of them and relaxed 10, with PET-MAD-S choosing the optimiser's steps. The lowest in this cell needn't be the real surface's form, nor one that it can reach.", "known_errors": "This surface's values haven't been checked against measurements. On elemental metals, r²SCAN+rVV10 overbound 14 measured adatoms by a mean 12% of their bonds (0.41 eV), and RPBE erred by 5%. Against nine measured enthalpies of reactions among main-group gases, the bare electronic energies were off by a mean 2% (0.16 eV) in r²SCAN+rVV10, 8% in RPBE, 5% in rev-vdW-DF2 and 2% in HSE06. Against four of tungsten's fluorides, which also lack spin–orbit coupling, r²SCAN+rVV10 overbound by a mean 7% (0.9 eV). Removal energies haven't been checked against measurements, and aren't etch rates. They can jump by several eV between coverages, with how well the hole heals. Of about 1,600 whose remaining atoms another calculation also reached, a fifth were over 10% lower with the rest in its lowest known form. RPBE's removal energies can be far below the others'. In one test each on Si, TiN and HfO₂, relaxing the slabs in RPBE at its own volume raised them by 1, 5 and 19% (up to 0.65 eV), which closed under a fifth of that difference. A second search, twice as hard and from another seed, ended over 0.05 eV a cell above or below the first in 3 of 78 plain overlayers, and in 33 of 76 rebuilt layers. Those 33 differed by a median 3% of the mean reaction energy (0.04 eV), and four by over 10%. On the same structures and one k-point, VASP differed from our DFT code by a mean 0.7% in both 173 reaction energies (0.01 eV) and 100 removal energies (0.03 eV).", "lowest_structure_in_r²SCAN+rVV10": "The added atoms lie on the surface, and break none of its back bonds. Still whole: 0 of the 6 HCl. Formed, and still on the surface: 3 H₂O (3 bonded to an atom of the surface).", "reaction_energies_eV (negative is downhill)": [{"reaction": "HCl(g) → HCl(surface, split or whole)", "mean_from_the_starting_surface": {"r²SCAN+rVV10": -1.09, "RPBE": -0.25, "rev-vdW-DF2": -0.88, "HSE06": -0.72}, "methods_on_its_sign": "they agree", "mean_from_4_to_6_in_the_cell": {"r²SCAN+rVV10": -1.01, "RPBE": -0.12, "rev-vdW-DF2": -0.78, "HSE06": -0.64}}], "taking_off_an_atom": {"about": "The energy to take one atom of the surface into the gas, alone or with ligands from within 5 Å. PET-MAD-S ranked up to 12 unlike atoms that have enough within that reach, mostly with only their own and the nearest others, and DFT relaxed what the easiest of those left behind. That had no further search, so each value is an upper bound on its reaction's energy in this cell. A lone atom was taken from a modified site. Bonds and moves are net changes, since a like atom can drop into the hole. Only these products were tried.", "from_this_surface": [{"leaves_as": "TiCl₄(g)", "its_unpaired_electrons_in_r²SCAN+rVV10": 0, "energy_eV": {"r²SCAN+rVV10": 4.53, "RPBE": 1.39, "rev-vdW-DF2": 3.73, "HSE06": 3.32}, "methods_on_the_sign": "they agree", "bonds_cut": {"Ti–O": 6, "Ti–Cl": 4}, "its_ligands": "It had none of its 4 ligands, and took 4 from other atoms.", "atoms_tried": 2, "largest_move_of_the_rest_Å": 2.7}, {"leaves_as": "H₂O(g)", "its_unpaired_electrons_in_r²SCAN+rVV10": 0, "energy_eV": {"r²SCAN+rVV10": 1.38, "RPBE": 0.62, "rev-vdW-DF2": 1.2, "HSE06": 1.09}, "methods_on_the_sign": "they agree", "bonds_cut": {"Ti–O": 1}, "its_ligands": "It had 2 of its 2 ligands already.", "atoms_tried": 7, "largest_move_of_the_rest_Å": 0.37}]}, "the_modified_layer": {"about": "All in r²SCAN+rVV10, as means over each group. For the surface's own atoms, two numbers are the values before and after the modification. Bonds are judged by distance. A back bond joins two of the starting surface's atoms, other than H and terminal groups, and counts as broken once it's 25% longer or another atom has gone into it. ICOHP (more negative for a stronger covalent bond, and not a bond energy) and the bond order ICOBI come from our DFT code's own, still provisional projection, and compare only between bonds of the same elements. Bader's charges are left out where their basins are in doubt. Löwdin's depend on the projection, and show only trends.", "added_atoms": [{"atoms": "6 Cl, bonded to 1 Ti", "height_over_those_Å": 2.42, "Bader_charge_e": -0.66, "Löwdin_charge_e": -0.43, "Cl–Ti": {"length_Å": 2.442, "range_Å": [2.34, 2.55], "ICOHP_eV": -3.02, "ICOBI": 0.58}}, {"atoms": "6 H, bonded to 1 O", "height_over_those_Å": 0.62, "Bader_charge_e": 0.62, "Löwdin_charge_e": 0.4, "H–O": {"length_Å": 0.982, "ICOHP_eV": -8.91, "ICOBI": 0.71}}], "lowest_and_highest_added_atom_over_the_starting_top_Å": [-0.96, 0.16], "mean_distance_to_the_nearest_like_added_atom_Å": {"H": 2.8, "Cl": 4.04}, "the_surface's_atoms": [{"atoms": "6 O, bonded to 1 H of the added atoms", "rise_Å": 0.14, "Bader_charge_e": [-1.13, -1.23], "change_of_Löwdin_charge_e": -0.03, "back_bonds_an_atom": {"before": 1.0, "kept": 1.0}, "kept_back_bonds": {"to": "Ti", "length_Å": [1.809, 2.004], "ICOHP_eV": [-6.2, -3.71], "ICOBI": [0.984, 0.532]}}, {"atoms": "6 Ti, bonded to 1 Cl of the added atoms", "rise_Å": 0.02, "Bader_charge_e": [2.31, 2.34], "change_of_Löwdin_charge_e": -0.02, "back_bonds_an_atom": {"before": 4.3, "kept": 4.3}, "kept_back_bonds": {"to": "O", "length_Å": [1.911, 1.948], "ICOHP_eV": [-4.7, -4.23], "ICOBI": [0.707, 0.632]}}], "broken_back_bonds_in_the_cell": 0}, "levels_eV": {"about": "The edges are the highest filled and lowest empty levels on the mesh, from the vacuum over the top face. The whole slab's are often states of its untreated back, so the upper half's take only levels with a third or more of their weight above about the starting slab's middle, and can jump by 1 eV or more as a level crosses that share. They are a thin slab's, which may be surface states, and aren't the bulk's ionisation energy or electron affinity.", "edges": {"r²SCAN+rVV10": {"before": {"whole_slab": [-7.97, -5.15], "upper_half": [-7.97, -5.15]}, "after": {"whole_slab": [-8.21, -5.78], "upper_half": [-8.21, -5.78]}}, "HSE06": {"before": {"whole_slab": [-8.77, -4.8], "upper_half": [-8.77, -4.8]}, "after": {"whole_slab": [-8.85, -5.39], "upper_half": [-8.85, -5.39]}}}, "rise_of_the_vacuum_level_over_the_held_atoms'_potential": {"r²SCAN+rVV10": 0.59, "RPBE": 0.66, "rev-vdW-DF2": 0.57, "HSE06": 0.54}}, "other_structures": {"others_that_r²SCAN+rVV10_relaxed_to_within_0.01_to_0.2_eV_a_cell": 4, "some_with_other_sites_or_bonds (which needn't be the next lowest)": [{"r²SCAN+rVV10_energy_above_this_one_eV_a_cell": 0.15, "added_atoms": "6 Cl bonded to 1 Ti; 6 H bonded to 1 O. Broken bonds of the surface's own: 1."}]}, "structure": {"about": "Relaxed in r²SCAN+rVV10, in Cartesian Å, and without its 90 deepest atoms.", "cell": [[11.325, 0.0, 0.0], [0.0, 11.325, 0.0], [0.0, 0.0, 31.0]], "added": ["Cl 7.10 9.43 13.95", "Cl 10.87 5.66 13.95", "Cl 3.31 1.89 13.94", "Cl 3.87 5.88 13.82", "Cl 0.11 9.66 13.82", "Cl 7.68 2.12 13.81", "H 5.01 9.33 13.76", "H 8.78 5.55 13.75", "H 1.23 1.78 13.75", "H 3.54 11.31 12.93", "H 7.32 7.53 12.93", "H 0.07 7.50 12.84"], "others": ["H 3.96 8.17 13.74", "H 7.73 4.39 13.74", "H 0.18 0.62 13.73", "O 4.09 9.10 13.47", "O 7.86 5.32 13.47", "O 0.31 1.55 13.46", "H 11.10 3.74 12.93", "H 7.63 11.28 12.85", "H 3.85 3.71 12.84", "O 11.32 3.70 11.99", "O 3.77 11.26 11.98", "O 7.55 7.48 11.98", "O 7.67 11.26 11.87", "O 3.89 3.70 11.86", "O 0.11 7.48 11.86", "Ti 11.31 9.54 11.48", "Ti 3.76 5.77 11.48", "Ti 7.54 1.99 11.47", "O 11.15 11.32 11.45", "Ti 7.56 9.39 11.45", "Ti 0.00 5.60 11.45", "O 7.37 3.76 11.45", "O 3.60 7.54 11.45", "Ti 3.78 1.83 11.44", "Ti 7.53 5.55 11.38", "Ti 3.76 9.33 11.38", "Ti 11.31 1.78 11.36", "O 1.87 5.49 11.07", "O 9.43 9.28 11.07", "O 5.64 5.74 11.05", "O 1.86 9.52 11.05", "O 5.65 1.72 11.05", "O 9.43 5.60 11.04", "O 5.66 9.41 11.04", "O 1.88 1.84 11.02", "O 9.41 1.97 11.02"]}, "run_times": ["r²SCAN+rVV10 relaxation of the starting surface in our DFT code, with other functionals' single points (126 atoms): 705 s on 16 vCPUs (AMD EPYC).", "r²SCAN+rVV10 relaxations of a gas in our DFT code, with other functionals' single points, 3 runs (2 to 5 atoms): 163 to 800 s each on 8 vCPUs (AMD EPYC).", "r²SCAN+rVV10 relaxations with the treatment undone, in our DFT code (126 atoms): 147 s on 16 vCPUs (AMD EPYC).", "HSE06 single points in our DFT code, from r²SCAN+rVV10's states (126 atoms): 58 s on one H100.", "basin hopping on the learned potentials PET-MAD-XS and PET-MAD-S (1.6), 2 runs (138 atoms): 4,751 to 5,391 s each on 16 vCPUs (AMD EPYC).", "r²SCAN+rVV10 relaxations of a coverage's candidates in our DFT code, with other functionals' single points (138 atoms): 2,480 s on 16 vCPUs (AMD EPYC).", "relaxations with a learned potential, and not DFT (138 atoms): 3 s on one shared H100.", "r²SCAN+rVV10 relaxations of the surfaces that products leave behind, in our DFT code, with other functionals' single points (133 atoms): 2,078 s on 16 vCPUs (AMD EPYC).", "HSE06 single points in our DFT code, from r²SCAN+rVV10's states (138 atoms): 113 s on one H200."]}